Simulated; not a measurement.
{"formula": "Mn2TaAl", "space_group": "Fm-3m", "property": "plasma frequency and Fermi velocity", "method": {"name": "r²SCAN", "program": "The DFT code and BoltzTraP2 26.3.1", "known_error": "In our tests on 28 metals, its plasma frequencies missed the measured ones by 13% in the median and were mostly too high, most of all in the magnets Fe and FeSn, at 1.7 and 2.6 times the measured."}, "notes": ["BoltzTraP2 interpolated the bands from 120 irreducible k-points. The sums over the Fermi surface are at 300 K, without spin–orbit coupling. The plasma frequency is Drude's, unscreened. All electrons are taken to have one mean free path λ, which isn't calculated. Correlations that make electrons heavier are left out.", "These are the figures of the magnetic order that is given, and can change much with that order.", "The remaining notes are on the crystal's structure and ground state.", "The magnetic orders were compared without spin–orbit coupling, which is strong on Ta, and can change which is lowest.", "r²SCAN can give a metal moments that are too large, or that the real one lacks, and can choose the wrong order."], "structure": {"cell": {"a": 6.145}, "sites": [["Mn", "8c", 0.25, 0.25, 0.25], ["Ta", "4a", 0, 0, 0], ["Al", "4b", 0.5, 0.5, 0.5]], "relaxed_in": "r²SCAN", "starting_structure": "a calculated one from the Materials Project"}, "values": {"plasma_frequency_eV": 3.91, "rms_fermi_velocity_1e5_m_per_s": 3.97, "resistivity_times_mean_free_path_1e-16_ohm_m2": 13.4, "spin_polarisation_of_current_percent": 37}, "ground_state": {"method": "r²SCAN", "program": "dft", "energy_above_hull_meV_per_atom": 24, "magnetic_order": "ferrimagnetic"}, "notes_on_the_results": {"notes": ["The mean plasma frequency is 3.23 eV for the majority spin and 2.19 eV for the minority spin, which add in squares. In these sums the two spins have 0.30 and 0.24 states per eV and atom, with root-mean-square velocities of 4.40 and 3.35 × 10⁵ m/s. With one relaxation time, the current's spin polarisation is 37%, in favour of the majority spin."]}, "run_times": {"this_property": ["r²SCAN single point with band energies, 3 runs (4 atoms, 15×15×15 k-mesh, spin-polarised): from 11 s (bands at 56 k-points) to 21 s (bands at 320 k-points) on 4 vCPUs (AMD EPYC), summing to 44 s.", "BoltzTraP2, band interpolation and Boltzmann transport, 2 runs (4 atoms, 6 bands): 9 s (120 irreducible k-points) and 11 s (56 irreducible k-points) on 4 vCPUs (Intel Xeon).", "Together these used 4.3 vCPU-minutes."]}}